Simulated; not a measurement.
{"formula": "CsHoMgCl6", "space_group": "P312", "property": "band gap", "method": {"name": "HSE06, without phonons or spin–orbit coupling", "program": "our DFT code"}, "notes": ["Real 4f levels can lie within the gap, and absorb light below it.", "The remaining notes are on the crystal's structure and ground state.", "Ho is calculated as trivalent, with its 4f electrons held in the core, so their moment and levels are left out. Its PAW file is pslibrary's, regenerated with an added f projector that was set by agreement with VASP."], "structure": {"cell": {"a": 6.662, "c": 7.664}, "sites": [["Cs", "1a", 0, 0, 0], ["Ho", "1d", "1/3", "2/3", 0.5], ["Mg", "1f", "2/3", "1/3", 0.5], ["Cl", "6l", 0.3792, 0.0126, 0.3083]], "relaxed_in": "r²SCAN+rVV10", "starting_structure": "a calculated one from the Alexandria database"}, "values": {"band_gap_eV": 6.81, "gap_type": "indirect, but nearly direct", "valence_top_at": "L", "conduction_bottom_at": "Γ", "least_direct_gap_eV": 6.83, "least_direct_gap_at": "Γ"}, "ground_state": {"method": "r²SCAN+rVV10", "program": "our DFT code", "energy_above_hull_meV_per_atom": 39, "band_gap_eV": 5.98, "magnetic_order_without_4f_moments": "none"}, "notes_on_the_results": {"on_the_method": {"known_error": "In our tests on 19 halides to which it gave over 6 eV, HSE06 was 2 eV narrower than the measured gap on average."}}, "run_times": {"this_property": ["Our DFT code, HSE06 single point with band energies (9 atoms, 3×3×3 k-mesh, bands at 4 k-points): 59 s on 16 vCPUs (Intel Xeon)."]}}